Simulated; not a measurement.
{"formula": "Ni5CoSe12", "space_group": "C2/m", "property": "Bader charges", "method": {"name": "r²SCAN+rVV10, with Bader's analysis of the density", "program": "our DFT code", "known_error": "In our tests on over 100 crystals, our DFT code's and VASP's mean charges of an element differed by 0.01 e in the median, and by about 0.3 e at most, in perchlorates, where our DFT code's match a calculation with all the electrons."}, "notes": ["A Bader charge is not an oxidation state: in a salt it's usually smaller, and in an alloy it also counts how the atoms share the space.", "Our own script averages the atoms' charges, and gives any maximum of the density on a bond between two like atoms of a non-metal or metalloid to those atoms.", "Electrons between the atoms, as in an electride, count as an atom's unless the density has a maximum there."], "values": {"mean_charges_e": {"Ni": 0.49, "Co": 0.54, "Se": -0.25}, "mean_basin_volumes_Å3": {"Ni": 10.3, "Co": 10.2, "Se": 22.8}}, "structure": {"cell": {"a": 6.101, "b": 10.562, "c": 10.606, "beta": 100.95}, "sites": [["Ni", "2a", 0, 0, 0], ["Ni", "4g", 0, 0.3334, 0], ["Ni", "4h", 0, 0.1667, 0.5], ["Co", "2d", 0, 0.5, 0.5], ["Se", "4i", 0.1298, 0, 0.3838], ["Se", "4i", 0.2946, 0, 0.8819], ["Se", "8j", 0.1278, 0.3341, 0.3838], ["Se", "8j", 0.206, 0.1665, 0.1183]], "relaxed_in": "r²SCAN+rVV10", "starting_structure": "a calculated one from the Alexandria database"}, "ground_state": {"method": "r²SCAN+rVV10", "program": "our DFT code", "energy_above_hull_meV_per_atom": 11, "magnetic_order": "none"}, "run_times": {"this_property": ["Our DFT code, r²SCAN+rVV10 single point with Bader charges (18 atoms, 320 k-points): 60 s on 16 vCPUs (Intel Xeon)."]}}